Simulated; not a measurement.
{"formula": "PtPb3Bi", "space_group": "P4_2/mnm", "property": "plasma frequency and Fermi velocity", "method": {"name": "r²SCAN+rVV10", "program": "The DFT code and BoltzTraP2 26.3.1", "known_error": "In our tests on 28 metals, its plasma frequencies missed the measured ones by 13% in the median and were mostly too high, most of all in the magnets Fe and FeSn, at 1.7 and 2.6 times the measured."}, "notes": ["BoltzTraP2 interpolated the bands from 1863 irreducible k-points. The sums over the Fermi surface are at 300 K, without spin–orbit coupling. The plasma frequency is Drude's, unscreened. All electrons are taken to have one mean free path λ, which isn't calculated. Correlations that make electrons heavier are left out."], "structure": {"cell": {"a": 11.44, "c": 4.132}, "sites": [["Pt", "4f", 0.0867, 0.0867, 0], ["Pb", "4f", 0.3971, 0.3971, 0], ["Pb", "8i", 0.0034, 0.3302, 0], ["Bi", "4g", 0.2949, 0.7051, 0]], "relaxed_in": "r²SCAN+rVV10", "starting_structure": "a calculated one from the Materials Project"}, "values": {"plasma_frequency_eV": 3.94, "rms_fermi_velocity_1e5_m_per_s": 6.35, "resistivity_times_mean_free_path_1e-16_ohm_m2": 21.8, "lowest_plasma_frequency_eV": 3.44, "highest_plasma_frequency_eV": 4.79, "resistivity_times_mean_free_path_along_best_axis_1e-16_ohm_m2": 14.8, "resistivity_times_mean_free_path_along_worst_axis_1e-16_ohm_m2": 28.6}, "ground_state": {"method": "r²SCAN+rVV10", "program": "dft", "energy_above_hull_meV_per_atom": 4, "magnetic_order": "none"}, "notes_on_the_results": {"notes": ["The plasma frequency is 3.44 eV in the ab plane and 4.79 along c, with a root mean square of 3.94. On their own k-mesh, these sums have 0.40 states per eV and atom at the Fermi level.", "The resistivity times λ is 28.6 × 10⁻¹⁶ Ω m² in the ab plane and 14.8 along c, with a harmonic mean of 21.8."]}, "run_times": {"this_property": ["r²SCAN+rVV10 single point with band energies, 12 runs (20 atoms, 80 k-points): from 17 s (bands at 27 k-points) to 2.7 min (bands at 932 k-points) on 16 vCPUs (AMD EPYC), summing to 15 min.", "BoltzTraP2, band interpolation and Boltzmann transport, 6 runs (20 atoms): from 4 s (11 bands, 27 irreducible k-points) to 37 s (13 bands, 1,863 irreducible k-points) on 4 vCPUs (AMD EPYC), summing to 66 s.", "Together these used 4.2 vCPU-hours."]}}